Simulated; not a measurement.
{"formula": "Cu2MnGeSe4", "space_group": "I-42m", "property": "magnetic ground state among collinear orders", "method": {"name": "r²SCAN", "program": "dft", "known_error": "On insulators without a U in our tests, it told rightly whether a magnet has a net moment or is an antiferromagnet in 124 of 135, missed measured ordered moments by 0.4 μB on average, and gave an order to 9 of 22 that really have none. Its competing phases and elements may have used any of our builds. Put on one zero, their energies agreed within 0.13 meV per atom in nine of ten, but about one magnetic run in fifty ended in another state."}, "notes": ["The moments are spins alone, and a site's is that within a sphere whose radius is about 0.4 of its atom's shortest bond."], "caution": "Some of these results are doubtful; see the notes after them.", "values": {"magnetic_order": "antiferromagnetic", "kind_of_order_is_decided_in_this_method": true, "net_moment_μB_per_formula_unit": 0.0, "site_moments_μB": {"Mn": [4.26, -4.26]}, "list_of_orders": [{"order": "the ground state's order (spins opposed in half of the Mn–Mn pairs at 5.68 Å and half at 6.84 Å)", "energy_meV_per_magnetic_atom": -11.5}, {"order": "spins opposed in all of the Mn–Mn pairs at 5.68 Å and half at 6.84 Å", "energy_meV_per_magnetic_atom": -5.7}, {"order": "spins opposed in none of the Mn–Mn pairs at 5.68 Å and all at 6.84 Å", "energy_meV_per_magnetic_atom": -3.5}, {"order": "parallel spins", "energy_meV_per_magnetic_atom": 0}]}, "structure": {"cell": {"a": 5.68, "c": 11.065}, "sites": [["Cu", "4d", 0, 0.5, 0.25], ["Mn", "2a", 0, 0, 0], ["Ge", "2b", 0, 0, 0.5], ["Se", "8i", 0.2392, 0.2392, 0.3691]], "relaxed_in": "r²SCAN", "starting_structure": "a calculated one from the Alexandria database"}, "ground_state": {"method": "r²SCAN", "program": "dft", "energy_above_hull_meV_per_atom": 8}, "notes_on_the_results": {"notes": ["By their coarse meshes of k-points, the list's energies can be several meV off.", "Spins are opposed in half of the Mn–Mn pairs at 5.68 Å and in half at 6.84 Å. The spins form alternating (101) layers, 5.1 Å apart.", "This is the lowest state found from four collinear starts. The list's distances and energies, per Mn, are from rougher runs with fewer k-points, on the structure relaxed from parallel spins. With the full k-points, and relaxed only where that promised a gain, this state lies 11.3 meV per Mn below parallel spins. Relaxing this order promised next to no gain, so its structure is the one to which the parallel start relaxed. In the list, the state at 0 is a metal.", "Without a U, the gap in r²SCAN of a compound with moments on an open d shell can be several times too narrow."]}}